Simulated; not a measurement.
{"formula": "Hf3TiO8", "space_group": "I-42m", "property": "core-level shift in X-ray photoemission", "of": {"line": "Hf 4f", "reference": "hafnium, in space group 194"}, "method": {"name": "r²SCAN without spin–orbit coupling, with a core electron taken out of one atom in a supercell of 96 atoms, and the valence electrons relaxed (ΔSCF). Our own script subtracts the reference crystal's result", "program": "VASP 6.6.1, with our DFT code and pydefect 0.10.1 for a charged supercell's images", "known_error": "In our tests on 16 lines of oxides with a gap, 11 shifts were 0.4 to 1.5 eV above the measured ones, by 1.1 on average, and the others, which were Ti's and those of the narrow-gap Bi₂O₂Se, were up to 0.8 below them."}, "notes": ["The hole leaves the supercell charged. The screening part includes a correction of +0.40 eV for its periodic images, with the electrons' permittivity of 4.6 to 5.2 that our DFT code gives in r²SCAN.", "Counted from the valence band's top, as the known error's measurements of such crystals are too, a shift tells as much of that top as of the atom's charge. Counted from the Fermi level, as most spectra are, the line would lie higher by up to that top's real distance from the conduction band. The top is r²SCAN's, whose error differs between kinds of state, so a small shift between two crystals with unlike tops may be the functional's.", "The sites of Hf are numbered as the structure lists them, and a value without a site is the mean over its atoms.", "A positive shift is a higher binding energy than the reference's. The initial-state part is from the level's depth in the ground state, and the screening part is positive where the hole is screened less well than in the reference. Satellites, vibrations and surfaces are left out.", "The level's depth is from the crystal's own cell, and the screening part from two runs of the supercell with the same settings, with the hole and without. There the hole's atom is a species of its own, and the others may have softer PAW files.", "The reference was calculated at its measured structure.", "The remaining notes are on the crystal's structure and ground state.", "In a wide-gap oxide of Ti, V, Nb, Ta, Mo or W, the gap in r²SCAN is typically 0 to 15% below the measured edge of absorption, by our tests."], "structure": {"cell": {"a": 5.012, "c": 10.408}, "sites": [["Hf", "2a", 0, 0, 0], ["Hf", "4d", 0, 0.5, 0.25], ["Ti", "2b", 0, 0, 0.5], ["O", "8i", 0.208, 0.208, 0.1572], ["O", "8i", 0.2238, 0.2238, 0.4084]], "relaxed_in": "r²SCAN", "starting_structure": "an ordered model of a disordered alloy, made by putting other elements into a structure from the Materials Project or the Crystallography Open Database and relaxing it with the learned potential PET-OMat"}, "values": {"binding_energy_from_the_valence_band_top_eV": 14.31, "binding_energy_shift_eV": 0.11, "initial_state_part_eV": -1.72, "screening_part_eV": 1.84, "binding_energy_from_the_valence_band_top_by_site_eV": {"Hf1": 14.5, "Hf2": 14.22}, "binding_energy_shift_by_site_eV": {"Hf1": 0.3, "Hf2": 0.02}, "initial_state_part_by_site_eV": {"Hf1": -1.51, "Hf2": -1.83}, "screening_part_by_site_eV": {"Hf1": 1.81, "Hf2": 1.85}, "counted_from": "the valence band's top", "reference_counted_from": "the Fermi level"}, "ground_state": {"method": "r²SCAN", "program": "our DFT code", "energy_above_hull_meV_per_atom": 35, "magnetic_order": "none"}, "run_times": {"this_property": ["Our DFT code, r²SCAN DFPT permittivity and Born charges with their ground state (12 atoms, 75 k-points, further k-points of its own for the field's response): 16 s on 4 vCPUs (AMD EPYC).", "pydefect, image-charge correction: 2 s on 4 vCPUs (AMD EPYC).", "Its runs, timed or not, include those on its reference."]}}